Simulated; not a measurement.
{"case": "Sb in place of Si at the interface of TiSi(111) on Si(001)", "method": "The results below are calculated by density functional theory, and not measured. Each follows the name of its functional. The learned potential PET-MAD relaxed 294 starting structures. From its lowest and displacements of the best, r²SCAN in our DFT code (PAW, 500 eV, Gaussian smearing of 0.1 eV) relaxed 25 to 0.02 eV/Å on a shifted 3×2 k-mesh, and gave the listed sites' values on 6×4. The slab has a dipole correction. Its two ends are held, at the distance that PET-MAD's relaxation or else the clean cell gave, unless r²SCAN's stress across it was over 0.3 GPa and so reset that. HSE06, also in our DFT code, ran on the whole cell at r²SCAN's structures. Its value is its difference from r²SCAN on 3×2, added to r²SCAN's. Taking that on 2×1 instead moves the energies and shifts that are given by up to 0.02 eV. For 5 of HSE06's sites our DFT code warned that a state with a gap or unpaired electrons might lie lower, which wasn't pursued. Band edges are the bulk crystal's in the same functional, placed in the cell by the potential at its atoms. For the lower density, only each region's lowest site, and any undistorted rival of a distorted one, were relaxed again by r²SCAN in a wider cell, with spin where they had it and values on 2×3. The meshes leave a change of under about 0.03 eV between the densities unresolved. A site has spin only where a moment is given. Nothing has spin–orbit coupling.", "check_against_measurements": "This method failed its check against measurements: r²SCAN missed 14 segregation and partition energies at silicides and germanides by 0.46 eV (root mean square), against 0.28 eV for guessing zero, though nearly all of those rest on one study each and about half weren't at equilibrium. Its shifts at the lowest site missed 22 measured changes in the effective barrier, mostly at unknown densities of dopant, by 0.26 eV, against 0.29 eV for guessing no change, and had the right sign for only 11 of the 15 that were 0.1 eV or more. No measurement tested the segregation energy from the semiconductor's interior, which site is lowest, the barriers themselves, or any value in HSE06 or at the lower density.", "numerical_checks": "In 24 cases at contacts, r²SCAN single points in VASP came within 0.08 eV of our DFT code's for one segregation energy each and any shift, and a finer k-mesh moved those by up to 0.04 eV. A longer search found no lower site for that energy but for a form of Se in Si that only a dense sheet can take. A slab thinner by a fifth moved four dopants' energies at one contact by up to 0.07 eV from the semiconductor's interior and 0.13 eV from the metal's.", "limits": "This is one ordered interface at 0 K, with one dopant atom in each cell. It has no steps, dislocations, vacancies, clusters or second phases, which can dominate a real sample, and nothing tests whether so much of the dopant would dissolve.", "interface": "Calculated figures here are r²SCAN's, unless another method is named. TiSi (FeB type, space group Pnma, with a = 6.51, b = 3.63 and c = 4.99 Å before straining) is laid with its (111) face on Si(001), and its [1 0 −1] direction along the semiconductor's [1 0 0]. The semiconductor has r²SCAN's own lattice, and the contact is strained to fit it, by −0.3% along that direction and +1.3% across it, with a shear strain of 2.8%. This orientation was picked because it fits a small cell, and needn't be the one in which a real film grows. The Si ends in a plane of 6 Si, with 1 bond between those atoms. The next plane has 3 Si, and the one over it 4 Ti and 2 Si. The bonds from the semiconductor to the contact, up to 1.2 times the sum of the covalent radii, are 14 Si–Ti of 2.57 to 3.15 Å and 7 Si–Si of 2.34 to 2.54 Å. The slab has 29 Å of the semiconductor under 16 Å of the contact. The contact's far face is held on the strained crystal's sites, and is bare. Hydrogen closes every bond of the semiconductor's far face. The learned potential PET-MAD searched over where each crystal ends and how the two lie, with single atoms of Ti and Si added or removed, and r²SCAN relaxed 10 of its lowest structures. The lowest of those was taken. Short anneals with that potential then found no lower arrangement of the same atoms. The search may have missed a lower structure, and kept only abrupt ones, so any mixing or further reaction of the two crystals is left out. The structure wasn't compared with a measured one.", "definitions": "The segregation energy is that of the cell with Sb on the lowest site found at the interface, less that with it on the lowest found in one side's interior, both in place of Si. It is negative where the dopant prefers the interface, which reaches from about 3.9 Å under the boundary to 3.5 Å over it. The boundary is the height at which Si, below, meets TiSi. The energies in sites count from that lowest site at the interface. Every cell is neutral and has one dopant, so in an interior too the dopants form a sheet. Its carriers can pass to the other side, 1 to 2 nm away, so that reference isn't a bulk crystal's at a set Fermi level. The shift is the doped cell's barrier for electrons less the clean cell's, from the electrostatic potential at the deep atoms of each side, so that it includes any band bending in the first 1 to 2 nm. The barrier for holes changes by as much the other way. A barrier lies between the Fermi level and a band edge of bulk Si, and is negative where the Fermi level is in that band. Sb was also tried in place of Ti or as an interstitial, with DFT only where the potential put that near the lowest. Sites that replace different atoms are compared at the chemical potentials that the crystals Si and TiSi set.", "warnings": ["Some of these results are doubtful; see the notes after them."], "dopant_density_in_1e14_per_cm2": 1.12, "segregation_energy_eV": {"from the interior of Si": {"r2SCAN": -0.86, "HSE06": -0.9}, "from the interior of TiSi": {"r2SCAN": -1.57, "HSE06": -1.59}}, "electron_barrier_shift_eV": {"r2SCAN": -0.11, "HSE06": -0.14}, "lowest_site_at_the_interface": {"relaxed_in": "r2SCAN", "place": "the first atomic layer of Si", "sort": "in place of Si", "height_over_the_boundary_A": -0.2, "neighbours": "3 Si at 2.59 to 2.72 Å and 3 Ti at 2.84 to 3.13 Å", "replaces_atom": 120}, "partition_energy_eV": {"inside TiSi less inside Si": {"r2SCAN": 0.72, "HSE06": 0.7}}, "barriers_eV": {"r2SCAN": {"clean": {"for electrons": 0.38, "for holes": 0.4}, "doped": {"for electrons": 0.27, "for holes": 0.51}}, "HSE06": {"clean": {"for electrons": 0.52, "for holes": 0.63}, "doped": {"for electrons": 0.38, "for holes": 0.77}}}, "at_a_lower_density_in_r2SCAN": {"dopant_density_in_1e14_per_cm2": 0.56, "segregation_energy_eV": {"from the interior of Si": -0.77, "from the interior of TiSi": -1.58}, "electron_barrier_shift_eV": -0.06, "neighbours_at_the_interface": "3 Si at 2.59 to 2.72 Å and 3 Ti at 2.83 to 3.13 Å"}, "sites": [{"relaxed_in": "r2SCAN", "place": "the interior of Si", "sort": "in place of Si", "height_over_the_boundary_A": -14.1, "neighbours": "4 Si at 2.56 to 2.57 Å", "replaces_atom": 64, "counts_as_the_interface": false, "energy_eV": {"r2SCAN": 0.86, "HSE06": 0.9}, "raises_the_upper_ends_levels_against_the_lowers_by_eV": {"r2SCAN": 0.46}}, {"relaxed_in": "r2SCAN", "place": "the seventh atomic layer of Si", "sort": "in place of Si", "height_over_the_boundary_A": -8.6, "neighbours": "4 Si at 2.56 to 2.58 Å", "replaces_atom": 76, "counts_as_the_interface": false, "energy_eV": {"r2SCAN": 0.71}, "raises_the_upper_ends_levels_against_the_lowers_by_eV": {"r2SCAN": 0.42}}, {"relaxed_in": "r2SCAN", "place": "the third atomic layer of Si", "sort": "in place of Si", "height_over_the_boundary_A": -3.0, "neighbours": "4 Si at 2.56 to 2.63 Å", "replaces_atom": 124, "counts_as_the_interface": true, "energy_eV": {"r2SCAN": 0.28, "HSE06": 0.28}, "electron_barrier_shift_eV": {"r2SCAN": -0.27, "HSE06": -0.32}}, {"relaxed_in": "r2SCAN", "place": "the second atomic layer of Si", "sort": "in place of Si", "height_over_the_boundary_A": -1.7, "neighbours": "4 Si at 2.59 to 2.65 Å", "replaces_atom": 125, "counts_as_the_interface": true, "energy_eV": {"r2SCAN": 0.16}, "electron_barrier_shift_eV": {"r2SCAN": -0.18}}, {"relaxed_in": "r2SCAN", "place": "the second atomic layer of Si", "sort": "in place of Si", "height_over_the_boundary_A": -1.7, "neighbours": "4 Si at 2.58 to 2.91 Å and 1 Ti at 3.26 Å", "replaces_atom": 113, "counts_as_the_interface": true, "energy_eV": {"r2SCAN": 0.06}, "electron_barrier_shift_eV": {"r2SCAN": -0.13}}, {"relaxed_in": "r2SCAN", "place": "the first atomic layer of Si", "sort": "in place of Si", "height_over_the_boundary_A": -0.6, "neighbours": "3 Si at 2.56 to 2.81 Å and 2 Ti at 2.71 to 3.09 Å", "replaces_atom": 132, "counts_as_the_interface": true, "energy_eV": {"r2SCAN": 0.01, "HSE06": 0.02}, "electron_barrier_shift_eV": {"r2SCAN": -0.11, "HSE06": -0.13}}, {"relaxed_in": "r2SCAN", "place": "the first atomic layer of Si", "sort": "in place of Si", "height_over_the_boundary_A": -0.2, "neighbours": "3 Si at 2.59 to 2.72 Å and 3 Ti at 2.84 to 3.13 Å", "replaces_atom": 120, "counts_as_the_interface": true, "energy_eV": {"r2SCAN": 0.0, "HSE06": 0.0}, "electron_barrier_shift_eV": {"r2SCAN": -0.11, "HSE06": -0.14}}, {"relaxed_in": "r2SCAN", "place": "the interior of TiSi", "sort": "in place of Si", "height_over_the_boundary_A": 8.3, "neighbours": "2 Si at 2.60 to 2.61 Å and 7 Ti at 2.63 to 2.93 Å", "replaces_atom": 181, "counts_as_the_interface": false, "energy_eV": {"r2SCAN": 1.59}}, {"relaxed_in": "r2SCAN", "place": "the interior of TiSi", "sort": "in place of Si", "height_over_the_boundary_A": 10.1, "neighbours": "2 Si at 2.56 to 2.61 Å and 7 Ti at 2.60 to 2.85 Å", "replaces_atom": 192, "counts_as_the_interface": false, "energy_eV": {"r2SCAN": 1.57, "HSE06": 1.59}}], "change_in_an_electrons_potential_energy": {"about": "In r²SCAN, with the dopant on that lowest site: the median over the other atoms in slices of 4 Å, against the deep atoms of Si.", "height_over_the_boundary_A": [-29, -26, -22, -18, -14, -10, -6, -2, 2, 6, 10, 14, 16], "eV": [0.0, 0.0, 0.0, 0.0, 0.0, -0.01, 0.0, 0.02, 0.1, 0.11, 0.11, 0.11, 0.11]}, "structures": {"about": "Cartesian positions in Å, both relaxed in r²SCAN. The doped one has the lowest site at the interface, and began from PET-MAD's relaxed structure. Atoms count from 1.", "cell": [[-7.6993, 0.0, 0.0], [-3.8496, -11.5489, 0.0], [0.0, 0.0, 59.9851]], "boundary_z": 36.85, "held_atoms": [1, 2, 9, 10, 17, 18, 25, 26, 33, 34, 41, 42, 49, 50, 51, 52, 53, 54, 55, 56, 57, 58, 59, 60, 201, 202, 203, 204, 205, 206, 208, 209, 235, 236, 237, 238, 239, 240, 242, 243], "clean": ["Si -3.858 -9.931 7.873", "Si -5.783 -1.884 9.159", "Si -9.633 -11.512 10.518", "Si -3.859 -3.852 11.878", "Si -3.859 -1.927 13.238", "Si -1.934 -5.774 14.599", "Si -1.934 -3.849 15.960", "Si -7.708 -7.699 17.322", "Si -3.858 -6.081 7.873", "Si -9.633 -9.583 9.159", "Si -9.633 -7.663 10.518", "Si -3.859 -0.001 11.878", "Si -7.708 -9.625 13.238", "Si -1.934 -1.924 14.599", "Si -5.784 -11.548 15.958", "Si -7.708 -3.849 17.321", "Si -7.708 -9.932 7.874", "Si -1.934 -1.884 9.160", "Si -5.783 -11.512 10.518", "Si -7.708 -3.851 11.878", "Si -7.708 -1.927 13.238", "Si -5.784 -5.774 14.599", "Si -5.784 -3.849 15.959", "Si -3.859 -7.699 17.322", "Si -7.708 -6.081 7.873", "Si -5.783 -9.584 9.159", "Si -5.783 -7.663 10.518", "Si -0.009 -0.001 11.878", "Si -3.859 -9.625 13.238", "Si -5.783 -1.924 14.598", "Si -9.633 -11.548 15.958", "Si -3.859 -3.849 17.321", "Si -7.708 -2.232 7.874", "Si -5.783 -5.734 9.159", "Si -5.783 -3.814 10.518", "Si -3.859 -7.701 11.877", "Si -3.859 -5.776 13.238", "Si -9.633 -9.622 14.599", "Si -9.633 -7.698 15.961", "Si -7.709 -11.548 17.319", "Si -3.858 -2.232 7.874", "Si -1.933 -5.734 9.159", "Si -1.934 -3.813 10.518", "Si -7.708 -7.701 11.877", "Si -7.708 -5.776 13.238", "Si -5.784 -9.622 14.599", "Si -5.784 -7.698 15.960", "Si -3.859 -11.548 17.318", "H -3.858 -11.405 7.670", "H -3.859 -9.365 6.500", "H -3.858 -5.515 6.500", "H -3.858 -7.554 7.671", "H -7.708 -9.365 6.501", "H -7.708 -11.405 7.671", "H -7.708 -7.554 7.670", "H -7.708 -5.514 6.500", "H -7.708 -3.705 7.672", "H -7.708 -1.666 6.501", "H -3.858 -1.666 6.501", "H -3.858 -3.705 7.672", "Si -7.708 -5.774 18.683", "Si -5.784 -9.627 20.043", "Si -5.783 -7.702 21.402", "Si -0.009 -0.003 22.768", "Si -3.858 -9.627 24.128", "Si -5.785 -1.927 25.503", "Si -5.781 -0.001 26.867", "Si -3.852 -3.879 28.206", "Si -7.708 -1.923 18.679", "Si -5.783 -5.774 20.045", "Si -5.784 -3.845 21.402", "Si -3.859 -7.702 22.764", "Si -3.860 -5.769 24.112", "Si -9.632 -9.630 25.491", "Si -9.638 -7.693 26.830", "Si -7.702 -11.546 28.231", "Si -3.859 -5.773 18.683", "Si -9.634 -9.626 20.043", "Si -9.633 -7.701 21.402", "Si -3.860 -0.003 22.767", "Si -7.709 -9.627 24.127", "Si -1.935 -1.923 25.498", "Si -5.781 -11.544 26.862", "Si -7.721 -3.861 28.213", "Si -3.859 -1.923 18.679", "Si -1.934 -5.773 20.044", "Si -1.934 -3.844 21.401", "Si -7.708 -7.703 22.762", "Si -7.708 -5.773 24.112", "Si -5.784 -9.626 25.488", "Si -5.784 -7.685 26.825", "Si -3.857 -11.543 28.232", "Si -7.709 -9.625 18.682", "Si -1.934 -1.922 20.039", "Si -1.934 -0.002 21.406", "Si -7.709 -3.843 22.763", "Si -7.708 -1.925 24.136", "Si -5.784 -5.766 25.470", "Si -5.787 -3.861 26.856", "Si -3.865 -7.692 28.187", "Si -3.859 -9.625 18.681", "Si -5.784 -1.923 20.040", "Si -5.785 -0.001 21.405", "Si -3.859 -3.842 22.761", "Si -3.861 -1.923 24.135", "Si -1.934 -5.775 25.467", "Si -1.935 -3.863 26.839", "Si -7.708 -7.675 28.177", "Si -3.834 -1.960 29.558", "Si -1.946 -5.809 30.969", "Si -1.917 -3.900 32.336", "Si -7.688 -7.703 33.789", "Si -7.536 -5.810 35.227", "Si -4.627 -9.305 37.504", "Si -7.704 -9.576 29.544", "Si -1.930 -1.958 30.955", "Si -5.820 -11.521 32.233", "Si -7.665 -3.937 33.686", "Si -7.725 -1.875 34.763", "Si -5.546 -5.709 36.749", "Si -7.713 -1.939 29.573", "Si -5.799 -5.791 30.933", "Si -5.770 -3.879 32.291", "Si -3.909 -7.658 33.743", "Si -3.757 -5.735 35.166", "Si -9.731 -9.607 36.410", "Si -3.865 -9.591 29.568", "Si -5.763 -1.968 30.894", "Si -9.607 -11.525 32.125", "Si -3.862 -3.886 33.678", "Si -3.902 -1.893 34.922", "Si -1.785 -5.181 36.422", "Si -3.862 -5.800 29.585", "Si -9.621 -9.547 30.902", "Si -9.637 -7.700 32.403", "Si -7.779 -11.535 33.571", "Si -7.758 -9.695 35.081", "Si -1.911 -1.661 36.153", "Si -7.728 -5.784 29.582", "Si -5.798 -9.578 30.922", "Si -5.808 -7.680 32.344", "Si -11.512 -11.526 33.430", "Si -3.900 -9.708 34.920", "Si -5.879 -1.820 36.225", "Si -10.914 -11.506 37.156", "Ti -4.500 -7.218 38.788", "Ti -10.299 -9.972 39.094", "Ti -1.637 -0.213 38.438", "Ti -7.243 -9.142 38.001", "Si -5.168 -9.632 39.776", "Si -9.566 -7.716 37.968", "Si -8.085 -11.374 38.860", "Ti -6.217 -5.627 41.394", "Ti -4.461 -8.285 41.789", "Ti -7.342 -10.124 41.067", "Ti -9.154 -7.418 40.612", "Si -3.677 -6.067 40.881", "Si -6.653 -7.752 40.055", "Si -9.891 -9.631 41.631", "Ti -6.252 -1.584 38.875", "Ti -4.589 -4.208 39.148", "Ti -7.573 -6.041 38.372", "Ti -1.547 -3.304 38.162", "Si -7.106 -3.908 39.760", "Si -3.768 -2.017 38.203", "Si -6.699 -3.687 37.422", "Si -2.442 -5.573 38.844", "Ti -4.274 -11.388 41.417", "Ti -6.360 -2.520 41.804", "Ti -1.608 -4.359 41.050", "Ti -3.332 -1.653 40.736", "Si -5.553 -0.270 40.892", "Si -0.796 -1.966 40.119", "Si -4.127 -3.877 41.646", "Si -5.817 -10.706 36.060", "Si -7.009 -7.982 42.409", "Ti -8.041 -3.951 44.092", "Ti -6.277 -6.632 44.466", "Ti -9.178 -8.443 43.778", "Ti -3.259 -5.760 43.397", "Si -8.807 -6.306 45.092", "Si -5.502 -4.405 43.543", "Si -8.435 -6.089 42.733", "Si -4.030 -7.981 44.320", "Ti -2.165 -2.271 46.767", "Ti -8.088 -4.965 47.145", "Ti -3.293 -6.780 46.456", "Ti -5.072 -4.099 46.066", "Si -2.927 -4.641 47.770", "Si -7.316 -2.735 46.230", "Si -2.535 -4.412 45.436", "Si -5.842 -6.319 47.005", "Ti -3.985 -0.604 49.421", "Ti -2.210 -3.310 49.804", "Ti -5.107 -5.107 49.157", "Ti -6.876 -2.434 48.763", "Si -4.719 -2.963 50.497", "Si -1.430 -1.076 48.913", "Si -4.356 -2.752 48.125", "Si -7.660 -4.658 49.681", "Ti -9.635 -10.484 52.133", "Ti -4.007 -1.614 52.528", "Ti -6.910 -3.435 51.829", "Ti -0.989 -0.756 51.433", "Si -6.541 -1.296 53.156", "Si -7.087 -10.945 51.591", "Si -6.147 -1.068 50.814", "Si -1.759 -2.974 52.371", "Si -4.125 -10.956 53.485", "Si -1.207 -2.220 42.437", "Ti -6.129 -9.712 44.083", "Ti -0.489 -0.851 44.480", "Ti -3.399 -2.672 43.774", "Ti -9.024 -11.529 43.401", "Si -3.029 -0.530 45.101", "Si -3.569 -10.170 43.543", "Si -2.627 -0.305 42.766", "Si -5.946 -2.209 44.328", "Ti -7.948 -8.043 46.763", "Ti -6.158 -10.738 47.150", "Ti -5.216 -1.004 46.460", "Ti -10.848 -9.870 46.065", "Si -8.703 -10.412 47.772", "Si -5.394 -8.511 46.228", "Si -8.310 -10.184 45.439", "Si -7.762 -0.543 47.011", "Ti -9.760 -6.379 49.422", "Ti -7.983 -9.082 49.804", "Ti -10.882 -10.882 49.160", "Ti -4.953 -8.207 48.763", "Si -10.494 -8.737 50.497", "Si -7.205 -6.851 48.911", "Si -10.134 -8.525 48.124", "Si -5.734 -10.431 49.683", "Ti -3.860 -4.710 52.133", "Ti -9.781 -7.388 52.528", "Ti -4.986 -9.209 51.829", "Ti -6.764 -6.531 51.433", "Si -4.616 -7.071 53.156", "Si -9.012 -5.170 51.591", "Si -4.222 -6.841 50.812", "Si -7.533 -8.748 52.371", "Si -6.050 -5.181 53.485"], "doped": ["Si -3.858 -9.931 7.736", "Si -5.783 -1.884 9.022", "Si -9.629 -11.512 10.382", "Si -3.854 -3.851 11.742", "Si -3.852 -1.925 13.103", "Si -1.926 -5.772 14.465", "Si -1.924 -3.847 15.826", "Si -7.697 -7.697 17.190", "Si -3.858 -6.081 7.736", "Si -9.633 -9.583 9.022", "Si -9.629 -7.662 10.381", "Si -3.854 0.000 11.742", "Si -7.701 -9.624 13.103", "Si -1.926 -1.923 14.464", "Si -5.773 -11.546 15.825", "Si -7.697 -3.847 17.188", "Si -7.708 -9.932 7.736", "Si -1.934 -1.884 9.022", "Si -5.780 -11.512 10.382", "Si -7.704 -3.850 11.742", "Si -7.701 -1.925 13.103", "Si -5.776 -5.772 14.465", "Si -5.773 -3.847 15.826", "Si -3.848 -7.697 17.189", "Si -7.708 -6.081 7.736", "Si -5.783 -9.583 9.022", "Si -5.780 -7.662 10.382", "Si -0.005 -0.001 11.742", "Si -3.852 -9.624 13.103", "Si -5.776 -1.923 14.464", "Si -9.623 -11.546 15.825", "Si -3.848 -3.847 17.188", "Si -7.708 -2.232 7.737", "Si -5.783 -5.734 9.021", "Si -5.780 -3.814 10.381", "Si -3.854 -7.700 11.742", "Si -3.852 -5.775 13.103", "Si -9.625 -9.621 14.464", "Si -9.623 -7.697 15.827", "Si -7.697 -11.546 17.187", "Si -3.858 -2.232 7.737", "Si -1.933 -5.733 9.021", "Si -1.930 -3.813 10.382", "Si -7.704 -7.700 11.742", "Si -7.701 -5.775 13.103", "Si -5.776 -9.621 14.465", "Si -5.773 -7.697 15.827", "Si -3.847 -11.546 17.186", "H -3.858 -11.404 7.533", "H -3.859 -9.365 6.363", "H -3.858 -5.515 6.363", "H -3.858 -7.554 7.533", "H -7.708 -9.365 6.363", "H -7.708 -11.405 7.534", "H -7.708 -7.554 7.532", "H -7.708 -5.514 6.363", "H -7.708 -3.705 7.535", "H -7.708 -1.666 6.364", "H -3.858 -1.666 6.363", "H -3.858 -3.705 7.535", "Si -7.695 -5.771 18.550", "Si -5.769 -9.624 19.912", "Si -5.766 -7.698 21.271", "Si 0.009 0.000 22.639", "Si -3.837 -9.622 23.997", "Si -5.763 -1.925 25.375", "Si -5.756 0.006 26.732", "Si -3.829 -3.873 28.086", "Si -7.695 -1.921 18.548", "Si -5.769 -5.771 19.912", "Si -5.767 -3.844 21.272", "Si -3.841 -7.697 22.634", "Si -3.839 -5.767 23.988", "Si -9.610 -9.624 25.360", "Si -9.613 -7.693 26.710", "Si -7.675 -11.541 28.092", "Si -3.845 -5.771 18.550", "Si -9.619 -9.623 19.912", "Si -9.616 -7.697 21.272", "Si -3.842 0.000 22.638", "Si -7.687 -9.623 23.996", "Si -1.914 -1.924 25.367", "Si -5.755 -11.543 26.726", "Si -7.697 -3.855 28.093", "Si -3.845 -1.921 18.548", "Si -1.919 -5.771 19.913", "Si -1.917 -3.843 21.272", "Si -7.689 -7.699 22.633", "Si -7.688 -5.771 23.988", "Si -5.761 -9.621 25.358", "Si -5.760 -7.684 26.703", "Si -3.832 -11.540 28.096", "Si -7.695 -9.623 18.550", "Si -1.919 -1.920 19.909", "Si -1.917 0.000 21.276", "Si -7.691 -3.843 22.634", "Si -7.687 -1.924 24.006", "Si -5.763 -5.764 25.347", "Si -5.764 -3.856 26.733", "Si -3.841 -7.693 28.068", "Si -3.845 -9.623 18.550", "Si -5.769 -1.921 19.910", "Si -5.767 0.001 21.275", "Si -3.841 -3.841 22.633", "Si -3.841 -1.923 24.005", "Si -1.913 -5.773 25.346", "Si -1.912 -3.859 26.717", "Si -7.682 -7.677 28.059", "Si -3.809 -1.942 29.427", "Si -1.919 -5.805 30.847", "Si -1.885 -3.864 32.178", "Si -7.681 -7.744 33.647", "Si -7.643 -5.787 34.970", "Si -4.627 -9.323 37.503", "Si -7.671 -9.585 29.421", "Si -1.902 -1.924 30.818", "Si -5.792 -11.518 32.151", "Si -7.637 -3.880 33.523", "Si -7.697 -1.868 34.706", "Sb -5.479 -5.802 36.623", "Si -7.681 -1.925 29.446", "Si -5.771 -5.789 30.816", "Si -5.727 -3.865 32.159", "Si -3.859 -7.697 33.607", "Si -3.528 -5.731 34.918", "Si -9.721 -9.613 36.367", "Si -3.844 -9.599 29.444", "Si -5.731 -1.950 30.772", "Si -9.584 -11.527 32.037", "Si -3.811 -3.837 33.539", "Si -3.878 -1.890 34.865", "Si -1.720 -5.174 36.384", "Si -3.836 -5.798 29.462", "Si -9.594 -9.576 30.766", "Si -9.609 -7.727 32.245", "Si -7.758 -11.535 33.495", "Si -7.750 -9.698 35.016", "Si -1.885 -1.664 36.102", "Si -7.700 -5.781 29.460", "Si -5.770 -9.588 30.813", "Si -5.778 -7.683 32.227", "Si -11.483 -11.522 33.361", "Si -3.873 -9.710 34.864", "Si -5.857 -1.833 36.193", "Si -10.899 -11.510 37.112", "Ti -4.464 -7.266 38.833", "Ti -10.299 -9.971 39.066", "Ti -1.642 -0.223 38.398", "Ti -7.251 -9.137 37.998", "Si -5.171 -9.663 39.770", "Si -9.585 -7.698 37.932", "Si -8.085 -11.373 38.847", "Ti -6.227 -5.628 41.392", "Ti -4.472 -8.290 41.780", "Ti -7.353 -10.129 41.060", "Ti -9.155 -7.418 40.602", "Si -3.678 -6.062 40.891", "Si -6.647 -7.769 40.062", "Si -9.902 -9.635 41.619", "Ti -6.265 -1.578 38.849", "Ti -4.593 -4.196 39.162", "Ti -7.619 -6.036 38.484", "Ti -1.568 -3.310 38.137", "Si -7.112 -3.893 39.770", "Si -3.779 -2.012 38.186", "Si -6.797 -3.644 37.425", "Si -2.463 -5.570 38.853", "Ti -4.280 -11.396 41.414", "Ti -6.369 -2.515 41.802", "Ti -1.616 -4.351 41.064", "Ti -3.346 -1.656 40.727", "Si -5.564 -0.270 40.877", "Si -0.814 -1.965 40.109", "Si -4.139 -3.873 41.651", "Si -5.797 -10.687 36.009", "Si -7.016 -7.988 42.410", "Ti -8.050 -3.951 44.087", "Ti -6.283 -6.632 44.468", "Ti -9.188 -8.445 43.773", "Ti -3.265 -5.760 43.399", "Si -8.814 -6.308 45.092", "Si -5.512 -4.405 43.544", "Si -8.440 -6.093 42.734", "Si -4.037 -7.982 44.316", "Ti -2.171 -2.270 46.765", "Ti -8.093 -4.965 47.145", "Ti -3.298 -6.781 46.456", "Ti -5.078 -4.099 46.064", "Si -2.932 -4.641 47.770", "Si -7.322 -2.736 46.228", "Si -2.540 -4.412 45.436", "Si -5.846 -6.319 47.005", "Ti -3.987 -0.604 49.421", "Ti -2.213 -3.310 49.804", "Ti -5.110 -5.108 49.156", "Ti -6.878 -2.434 48.762", "Si -4.721 -2.963 50.496", "Si -1.432 -1.076 48.912", "Si -4.359 -2.752 48.124", "Si -7.662 -4.658 49.681", "Ti -9.635 -10.484 52.133", "Ti -4.007 -1.614 52.528", "Ti -6.910 -3.435 51.829", "Ti -0.989 -0.756 51.433", "Si -6.541 -1.296 53.156", "Si -7.087 -10.945 51.591", "Si -6.148 -1.068 50.813", "Si -1.759 -2.974 52.371", "Si -4.125 -10.956 53.485", "Si -1.216 -2.216 42.434", "Ti -6.134 -9.714 44.081", "Ti -0.494 -0.851 44.477", "Ti -3.406 -2.670 43.774", "Ti -9.033 -11.529 43.394", "Si -3.035 -0.529 45.099", "Si -3.575 -10.171 43.537", "Si -2.637 -0.305 42.761", "Si -5.953 -2.208 44.327", "Ti -7.950 -8.045 46.761", "Ti -6.162 -10.738 47.149", "Ti -5.222 -1.004 46.459", "Ti -10.853 -9.869 46.061", "Si -8.707 -10.413 47.771", "Si -5.398 -8.512 46.226", "Si -8.316 -10.185 45.435", "Si -7.767 -0.542 47.009", "Ti -9.761 -6.380 49.421", "Ti -7.986 -9.084 49.804", "Ti -10.885 -10.882 49.159", "Ti -4.955 -8.207 48.761", "Si -10.496 -8.737 50.496", "Si -7.208 -6.852 48.911", "Si -10.137 -8.527 48.124", "Si -5.736 -10.431 49.682", "Ti -3.860 -4.710 52.133", "Ti -9.781 -7.388 52.528", "Ti -4.986 -9.209 51.829", "Ti -6.764 -6.531 51.433", "Si -4.616 -7.071 53.156", "Si -9.012 -5.170 51.591", "Si -4.223 -6.842 50.812", "Si -7.533 -8.748 52.371", "Si -6.050 -5.181 53.485"]}, "notes_on_the_results": {"warnings": ["In r²SCAN a site about halfway to the interior of Si differs from the like site there by −0.14 eV, so that reference depends on its depth or its neighbours."]}, "run_times": ["r²SCAN relaxation in our DFT code, 26 runs (243 to 244 atoms): 328 to 713 s each on 16 vCPUs (AMD EPYC).", "search of the dopant's sites with the learned potential PET-MAD (243 atoms): 940 s on 16 vCPUs (Intel Xeon).", "r²SCAN single point in our DFT code, 16 runs (2 to 243 atoms): 3 to 689 s each on 16 vCPUs (AMD EPYC).", "r²SCAN single point in our DFT code, 14 runs (243 to 486 atoms): 267 to 842 s each on 32 vCPUs (AMD EPYC).", "HSE06 single point in our DFT code, 6 runs (243 atoms): 233 to 833 s each on 60 vCPUs (AMD EPYC, Intel Xeon).", "HSE06 single point in our DFT code, 6 runs (243 atoms): 135 to 317 s each on 32 vCPUs (AMD EPYC).", "r²SCAN relaxation in our DFT code, 4 runs (486 atoms): 587 to 877 s each on 32 vCPUs (AMD EPYC).", "r²SCAN band edges of a bulk crystal in our DFT code, 2 runs (2 atoms): 5 s each on 16 vCPUs (AMD EPYC).", "HSE06 band edges of a bulk crystal in our DFT code (2 atoms): 7 s on 16 vCPUs (AMD EPYC)."]}